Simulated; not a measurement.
{"formula": "TaNi3", "space_group": "P2_1/m", "property": "relaxed structure and ground state", "method": {"name": "AM05", "program": "VASP 6.6.1", "in_general": "The crystal is relaxed with density functional theory in VASP, a plane-wave PAW code, using AM05, a GGA functional, with spin. DFT starts from a learned potential's guess (PET-MAD or PET-OMat) where that lies near the starting structure, and from the starting structure too where the guess goes far. A few collinear magnetic orders are tried wherever a moment survives, and the relaxation keeps the starting symmetry unless such an order lowers it. All this is at 0 K, for perfectly ordered crystals, without zero-point energy, spin–orbit coupling, a Hubbard U or long-range dispersion forces. VASP gives the energies, forces and stresses, and our own optimiser moves the atoms and the cell, with the stress corrected for the finite cutoff."}, "values": {"volume_Å3_per_atom": 11.84, "density_g_per_cm3": 12.51, "formation_energy_eV_per_atom": -0.387, "band_gap_eV": 0.0, "magnetic_order": "none"}, "structure": {"cell": {"a": 4.48, "b": 5.053, "c": 8.523, "beta": 100.83}, "sites": [["Ta", "2e", 0.1125, 0.25, 0.378], ["Ta", "2e", 0.29, 0.25, 0.8726], ["Ni", "2e", 0.7012, 0.25, 0.1265], ["Ni", "2e", 0.8662, 0.25, 0.6241], ["Ni", "4f", 0.2053, 0.0013, 0.1234], ["Ni", "4f", 0.3858, 0.5025, 0.6266]], "relaxed_in": "AM05", "starting_structure": "a calculated one from the Materials Project", "before_relaxation": {"space_group": "P2_1/m", "cell": {"a": 4.5, "b": 5.078, "c": 8.564, "beta": 100.88}, "sites": [["Ta", "2e", 0.1125, 0.25, 0.3782], ["Ta", "2e", 0.2895, 0.25, 0.8725], ["Ni", "2e", 0.7021, 0.25, 0.1266], ["Ni", "2e", 0.8658, 0.25, 0.6238], ["Ni", "4f", 0.2058, 0.0013, 0.1232], ["Ni", "4f", 0.3859, 0.5026, 0.6267]]}}, "notes_on_the_results": {"notes": ["Relaxed TaNi₃: space group P2_1/m, 16 atoms in the primitive cell, 11.84 Å³ per atom, 12.51 g/cm³", "Neighbours: Ta1 has 12 Ni at 2.53 to 2.61 Å [anticuboctahedron]. Ta2 has 12 Ni at 2.53 to 2.59 Å [cuboctahedron]. Ni1 has 4 Ta (2 at 2.53, 1 at 2.55 and 1 at 2.56 Å) and 8 Ni at 2.54 to 2.59 Å [cuboctahedron]. Ni2 has 8 Ni at 2.51 to 2.65 Å and 4 Ta (2 at 2.53, 1 at 2.55 and 1 at 2.57 Å) [anticuboctahedron]. Ni3 has 8 Ni at 2.51 to 2.59 Å and 4 Ta at 2.56 to 2.61 Å [cuboctahedron]. Ni4 has 8 Ni at 2.50 to 2.65 Å and 4 Ta (1 at 2.55, 1 at 2.56 and 2 at 2.58 Å) [anticuboctahedron]. The shortest Ta–Ta distance is 3.54 Å.", "Formation energy: −0.387 eV per atom, from bcc Ta (space group Im-3m) and ferromagnetic fcc Ni (space group Fm-3m).", "Magnetism: no moments. No lower state came from starting with parallel spins.", "Band gap (AM05): none, so it is a metal. The density of states at the Fermi level, averaged over about 0.1 eV, is 0.47 per eV per atom."]}, "run_times": {"this_calculation": ["VASP, AM05 single point, 4 runs (16 atoms): from 2.1 min (24 k-points, spin-polarised, light settings) to 6.9 min (120 k-points, spin-polarised, light settings) on 32 vCPUs (AMD EPYC), summing to 16 min.", "The learned potential PET-OMat, finite-difference Hessian to precondition DFT's relaxation (16 atoms): 11 s on 4 vCPUs (AMD EPYC).", "VASP, AM05 relaxation (16 atoms, 108 k-points, 3 steps): 9.8 min on 32 vCPUs (AMD EPYC).", "VASP, AM05 single point with band energies (16 atoms, 270 k-points, bands at 206 k-points): 19 min on 32 vCPUs (AMD EPYC).", "Together these used 24 vCPU-hours."]}}